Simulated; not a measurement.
{"formula": "HfCrSi", "space_group": "P-62m", "property": "orbital make-up of the electronic states", "method": {"name": "r²SCAN, with Löwdin's projections of the states", "program": "our DFT code", "known_error": "In our tests on 61 crystals, our DFT code and VASP agreed within 0.05 eV on a centre and 1 point on a share nine times in ten, but another choice of orbitals often changes a share by 10 to 60% of itself, and typically moves a centre by 0.1 eV, or by 0.3 for an early metal's d and 0.7 for a metal's p."}, "notes": ["Our DFT code projects the states on free atoms' orbitals, made orthogonal by Löwdin's method, and our own script averages over energy, so counts and shares are approximate.", "A shell's centre is the mean energy of the middle 80% of its filled states, over all its element's atoms, and its marks are the means around their 10% and 90% points. Its count includes its share of the bonds, so a formally empty shell has one too.", "Energies are from the Fermi level, and states are counted down to −17 eV. A shell may have gaps between its marks, so its centre is a mean and needn't be a level. Weight in a distant band can pull a mark far out, and the centre too.", "Densities of states are of both spins, and are converged to about 5%, except beside narrow peaks and in dips. Those at the Fermi level are averaged over about 0.1 eV, so beside a steep edge they take in its tail.", "The rest of the states lies in shells that aren't named, such as most elements' outer s, or in no orbital, as between the atoms. Most metals' empty p shells aren't projected on, so their neighbours' counts and shares take in part of that weight.", "These states are calculated without spin–orbit coupling, which would split Hf 5d.", "The remaining notes are on the crystal's structure and ground state.", "r²SCAN puts the magnetic metals Cr, Fe and Co too low in energy beside many of their compounds, so one that has been made can seem unstable, most of all where that element is among its competing phases.", "r²SCAN can give a metal moments that are too large, or that the real one lacks, and can choose the wrong order."], "caution": "The crystal's structure or ground state is in some doubt; see the notes after the results.", "structure": {"cell": {"a": 6.691, "c": 3.614}, "sites": [["Hf", "3f", 0.4099, 0, 0], ["Cr", "3g", 0.7564, 0, 0.5], ["Si", "1a", 0, 0, 0], ["Si", "2d", "1/3", "2/3", 0.5]], "relaxed_in": "r²SCAN", "starting_structure": "a calculated one from the Open Quantum Materials Database"}, "values": {"filled_shells": {"Hf 5d": {"electrons_per_atom": 3.2, "centre_eV": -2.4, "lower_mark_eV": -6.5, "upper_mark_eV": -0.6}, "Cr 3d": {"electrons_per_atom": 5.1, "centre_eV": -1.82, "lower_mark_eV": -4.1, "upper_mark_eV": -0.5}, "Si 3p": {"electrons_per_atom": 3.0, "centre_eV": -3.33, "lower_mark_eV": -5.3, "upper_mark_eV": -1.5}}, "states_at_the_fermi_level_per_eV_per_atom": 0.33, "mean_states_per_eV_per_atom_in_ranges_from_the_fermi_level": {"−1.5 to 0 eV": 0.9, "−0.3 to 0 eV": 0.46, "0 to 0.3 eV": 0.31, "0 to 1.5 eV": 0.61}, "shares_at_the_fermi_level_percent": {"Cr 3d": 56, "Hf 5d": 29, "Si 3p": 8, "the rest": 7}, "states_at_the_fermi_level_per_eV_per_atom_of_its_element": {"Hf 5d": 0.29, "Cr 3d": 0.56, "Si 3p": 0.085}}, "ground_state": {"method": "r²SCAN", "program": "our DFT code", "energy_above_hull_meV_per_atom": 22, "magnetic_order": "ferromagnetic"}, "notes_on_the_results": {"notes": ["Within 1.5 eV of the Fermi level the density of states, per eV and atom and averaged over about 0.1 eV, is highest (1.49) at −1.15 eV. It stays above half of that from −2.33 to −0.53 eV, which reaches beyond those 1.5 eV. Within 1.5 eV of the Fermi level it is lowest (0.32) at +0.20 eV.", "The remaining notes are on the crystal's structure and ground state.", "The crystal lies 22 meV per atom above another structure of this formula, one built by analogy with a form of HfVSi, in space group P4/nmm.", "Another structure of this formula, one from the Materials Project in space group Pnma, lies 11 meV per atom below the crystal."]}, "run_times": {"this_property": ["Our DFT code, r²SCAN single point with density of states (9 atoms, 360 k-points, 2,592-point k-mesh for the density of states, spin-polarised): 74 s on 16 vCPUs (Intel Xeon)."]}}